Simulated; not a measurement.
{"formula": "Nb2Pd3Se8", "space_group": "Pbam", "property": "point defect", "of": {"defect": "Mo on Nb's site"}, "method": {"name": "r²SCAN supercell at one k-point, searched from several starting structures in PBEsol, corrected for its size, and set against HSE06's band edges", "program": "VASP 6.6.1, with our DFT code for the band edges and the permittivity, our DFT code for the search for higher spins, and pydefect 0.10.1 for the correction"}, "notes": ["Charges from +1 to −3 were calculated, in a supercell of 78 atoms whose images lie 10.8 Å apart. There, at one mean-value k-point, away from Γ, VASP relaxed 18 defect structures with PBEsol, and then, with r²SCAN, the best at each charge that the defect held. A relaxation stops, often at its first step in the second functional, once it is predicted to gain under 4 meV more in the first or 8 meV in the second, and that gain is counted. One that runs out of steps may have up to 50 meV left. The size correction (after Kumagai and Oba) uses a static permittivity of 12.9 to 19.2 by axis."], "caution": "Some of these results are doubtful; see the notes after them.", "values": {"host_band_gap_eV": 1.01, "stable_charges": [1, 0], "further_charges_may_be_stable": true, "transition_levels": [{"charges": "+1/0", "above_valence_band_eV": 0.76, "below_conduction_band_eV": 0.25}], "formation_energy_with_fermi_level_at_valence_band_top_eV": {"+1": -0.21, "0": 0.55, "-1": 1.7}, "formation_energy_with_fermi_level_in_mid_gap_eV": 0.3, "growth_for_these_energies": {"favours_the_defect": "most", "chemical_potentials_from_elements_at_0_K_eV": {"Mo": -1.84, "Nb": -3.06}, "in_equilibrium_with": ["solid PdSe from the Materials Project", "solid MoSe₂ from the Materials Project", "solid PdSe₂ from the Materials Project"]}, "unpaired_electrons": {"+1": 0, "0": 1}, "capture_of_a_carrier": {"charge_before": 0, "captures": "hole", "zero_phonon_line_eV": 0.76, "relaxation_energy_eV": 0.04, "mean_phonon_energy_meV": null, "huang_rhys_factor": null, "classical_barrier_to_nonradiative_capture_eV": null, "emission_peak_if_radiative_eV": 0.72, "emission_width_at_300_K_eV": 0.11}}, "structure": {"cell": {"a": 11.029, "b": 15.384, "c": 3.592}, "sites": [["Pd", "2a", 0, 0, 0], ["Pd", "4g", 0.1398, 0.2776, 0], ["Nb", "4h", 0.2, 0.8776, 0.5], ["Se", "4g", 0.0316, 0.8427, 0], ["Se", "4g", 0.2227, 0.0011, 0], ["Se", "4h", 0.0672, 0.3756, 0.5], ["Se", "4h", 0.2341, 0.7131, 0.5]], "relaxed_in": "r²SCAN", "starting_structure": "a calculated one from the Materials Project"}, "ground_state": {"method": "r²SCAN", "program": "our DFT code", "energy_above_hull_meV_per_atom": 0, "magnetic_order": "none"}, "notes_on_the_results": {"notes": ["Aligned by the mean electrostatic potential, HSE06's valence-band top lies 0.25 eV below r²SCAN's, and its conduction-band bottom 0.05 eV above r²SCAN's, whose gap is 0.70 eV with the supercell's settings. Unless it is said below, a deep level stays put while those edges move, so its depth changes by that edge's shift.", "No negative state was found to be stable in the gap (though the crossing (0/−1) lies only 0.15 eV inside the conduction band).", "At a charge of +1, it has 6 Se at 2.51 to 2.59 Å and 2 Pd at 2.94 Å, where Nb had 6 Se at 2.56 to 2.64 Å and 2 Pd at 2.95 Å. At a charge of 0, with one unpaired electron and 68% of the atoms' spin on one Mo, it has 6 Se at 2.52 to 2.58 Å and 2 Pd at 2.97 Å, where Nb had 6 Se at 2.56 to 2.64 Å and 2 Pd at 2.95 Å.", "Where a closed shell's last filled and first empty orbitals lay close in energy and were at least partly localised, our DFT code relaxed it in r²SCAN both without spin and as a triplet. For the charge of −1, where they lay 0.09 eV apart, the triplet was then relaxed in VASP too, and there it lies 0.15 eV lower than the closed shell once the spread carriers have moved with the band edges (0.10 eV lower before), and so takes its place. No state with opposed spins and no net moment was sought.", "At a charge of 0 the defect can capture a hole from the valence-band top, which frees 0.76 eV. The atoms then move, by 0.9 amu^½ Å in mass-weighted distance, and give 0.04 eV to phonons, so the emission peaks at 0.72 eV. They relax too little within the cell for the phonons' energy to be told from noise, but by a classical estimate the band is 0.11 eV wide at half its height at 300 K. As it came, that energy is 22 meV, for a Huang–Rhys factor of 1.7, which is only for information. The two states' parabolas cross 3.3 eV up, which is the classical barrier to capture without light. Any error in HSE06's gap passes into these energies. This isn't the light of a transition within Mo's own d or f shells, which wasn't calculated. With so little relaxation the barrier can't be told from noise either. In our tests in GaN, this method's emission peaks were 0.15 to 0.9 eV too low.", "Where Mo has a partly filled d or f shell, its levels are less sure, since r²SCAN misplaces such a shell. At a charge of −1 the extra electrons spread widely from each of the search's usual starting structures that settled in PBEsol, whose conduction band lies too low. So four distorted starting structures were relaxed again at a k-point where that band lies 0.38 eV higher. None gave a settled structure with those electrons localised in the gap. The triplet at that charge comes from a separate test. A DX centre isn't ruled out.", "With the Fermi level less than 0.21 eV above the valence-band top its energy is below zero, so it would form until it had pushed the Fermi level back.", "At a charge of −1, where it isn't stable, the last carriers may be the band's own, which only so small a cell holds near the defect. Only the nearest neighbours are listed, so longer bonds may be left out.", "The remaining notes are on the crystal's structure and ground state.", "At its size, the gap in r²SCAN is typically 20 to 40% too narrow, by our tests, and can be under half the real one."], "on_the_method": {"known_error": "Twenty donors' levels were 0.15 eV from measured ones on average, but the seven deeper than 0.1 eV were 0.4 off and the worst 1.4; formation energies were 0.5 eV off for Schottky and Frenkel pairs, nearly all in halides, and a like calculation of neutral oxygen vacancies was 0.8 eV off."}}, "run_times": {"this_property": ["Our DFT code, r²SCAN single point (26 atoms, 20 k-points): 37 s on 4 vCPUs (Intel Xeon).", "Our DFT code, HSE06 single point with band energies (26 atoms, 24 k-points, bands at 4 k-points): 7.4 min on 32 vCPUs (Intel Xeon).", "Our DFT code, HSE06 single point (26 atoms, 24 k-points): 7.0 min on 32 vCPUs (Intel Xeon).", "Our DFT code, r²SCAN single point with band energies (26 atoms, 32 k-points, bands at 4 k-points): 84 s on 4 vCPUs (Intel Xeon).", "Our DFT code, r²SCAN DFPT Γ-point phonons, permittivity and Born charges with their ground state (26 atoms, 72 k-points, further k-points of its own for the field's response): 11 min on 16 vCPUs (Intel Xeon).", "pydefect, finite-size charge corrections, 28 runs: 2 to 3 s each on 4 vCPUs, summing to 60 s.", "Our DFT code, r²SCAN relaxation of a supercell's atoms, to compare its spins (78 atoms, 1 k-point, 3 steps): 4.1 min on 4 vCPUs (Intel Xeon).", "Our DFT code, r²SCAN relaxation of a supercell's atoms, to compare its spins (78 atoms, 1 k-point, spin-polarised, 3 steps): 2.6 min on 16 vCPUs (Intel Xeon).", "Its runs, timed or not, include those on the perfect crystal, and any on an element, but not those behind its hull of competing phases."]}}